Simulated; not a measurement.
{"formula": "C5H6AgN3O3", "space_group": "P1", "property": "point defect", "of": {"defect": "C vacancy", "site_is_one_of": [["C", "1a", 0.0045, 0.7045, 0.693], ["C", "1a", 0.1315, 0.3622, 0.3688], ["C", "1a", 0.1318, 0.4333, 0.2335], ["C", "1a", 0.1657, 0.2218, 0.4053], ["C", "1a", 0.1821, 0.2355, 0.1773], ["C", "1a", 0.1908, 0.1586, 0.3084], ["C", "1a", 0.3739, 0.8973, 0.8454], ["C", "1a", 0.3922, 0.9536, 0.7044], ["C", "1a", 0.409, 0.7589, 0.8994], ["C", "1a", 0.4467, 0.8709, 0.6251], ["C", "1a", 0.4847, 0.735, 0.6859], ["C", "1a", 0.6481, 0.4255, 0.1921], ["C", "1a", 0.6559, 0.2227, 0.1439], ["C", "1a", 0.6734, 0.3565, 0.3204], ["C", "1a", 0.68, 0.1463, 0.2701], ["C", "1a", 0.688, 0.2132, 0.3599], ["C", "1a", 0.8547, 0.8838, 0.8252], ["C", "1a", 0.886, 0.924, 0.6832], ["C", "1a", 0.9048, 0.7541, 0.8935], ["C", "1a", 0.9604, 0.8327, 0.6171]]}, "method": {"name": "r²SCAN+rVV10 supercell at one k-point, searched from several starting structures in PBEsol, corrected for its size, and set against HSE06's band edges", "program": "VASP 6.6.1, with our DFT code for the band edges and the permittivity, and pydefect 0.10.1 for the correction"}, "notes": ["Only the nearest neighbours are listed, so longer bonds may be left out.", "The remaining notes are on the crystal's structure and ground state.", "r²SCAN+rVV10 puts Cu's and Ag's filled d levels too high, so such a compound's gap is typically 0.6 to 1.1 eV too narrow, and can close."], "caution": "Some of these results are doubtful; see the notes after them.", "values": {"stable_charges": null, "transition_levels": null, "formation_energy_with_fermi_level_at_valence_band_top_eV": null, "formation_energy_with_fermi_level_in_mid_gap_eV": null}, "structure": {"cell": {"a": 7.234, "b": 10.241, "c": 10.851, "alpha": 69.73, "beta": 72.23, "gamma": 90.59}, "sites": [["Ag", "1a", -0.0131, 0.0073, 0.0143], ["Ag", "1a", 0.0942, 0.4891, 0.9507], ["Ag", "1a", 0.3888, 0.514, 0.4822], ["Ag", "1a", 0.5578, 0.4804, 0.9228], ["C", "1a", 0.0045, 0.7045, 0.693], ["C", "1a", 0.1315, 0.3622, 0.3688], ["C", "1a", 0.1318, 0.4333, 0.2335], ["C", "1a", 0.1657, 0.2218, 0.4053], ["C", "1a", 0.1821, 0.2355, 0.1773], ["C", "1a", 0.1908, 0.1586, 0.3084], ["C", "1a", 0.3739, 0.8973, 0.8454], ["C", "1a", 0.3922, 0.9536, 0.7044], ["C", "1a", 0.409, 0.7589, 0.8994], ["C", "1a", 0.4467, 0.8709, 0.6251], ["C", "1a", 0.4847, 0.735, 0.6859], ["C", "1a", 0.6481, 0.4255, 0.1921], ["C", "1a", 0.6559, 0.2227, 0.1439], ["C", "1a", 0.6734, 0.3565, 0.3204], ["C", "1a", 0.68, 0.1463, 0.2701], ["C", "1a", 0.688, 0.2132, 0.3599], ["C", "1a", 0.8547, 0.8838, 0.8252], ["C", "1a", 0.886, 0.924, 0.6832], ["C", "1a", 0.9048, 0.7541, 0.8935], ["C", "1a", 0.9604, 0.8327, 0.6171], ["O", "1a", 0.0492, 0.2619, 0.9075], ["O", "1a", 0.1871, 0.2291, 0.7138], ["O", "1a", 0.2449, 0.4309, 0.7299], ["O", "1a", 0.4505, 0.7675, 0.3777], ["O", "1a", 0.3995, 0.6954, 0.223], ["O", "1a", 0.4835, 0.9174, 0.1711], ["O", "1a", 0.5249, 0.2556, 0.8671], ["O", "1a", 0.7059, 0.2262, 0.6801], ["O", "1a", 0.7375, 0.427, 0.7031], ["O", "1a", 0.9183, 0.6917, 0.4063], ["O", "1a", 0.88, 0.7215, 0.2079], ["O", "1a", 0.9723, 0.9012, 0.2488], ["N", "1a", 0.0993, 0.4308, 0.4628], ["N", "1a", 0.1546, 0.371, 0.1408], ["N", "1a", 0.1609, 0.3058, 0.7825], ["N", "1a", 0.3209, 0.9749, 0.9317], ["N", "1a", 0.4442, 0.7932, 0.2571], ["N", "1a", 0.4651, 0.6803, 0.8212], ["N", "1a", 0.6397, 0.3603, 0.1059], ["N", "1a", 0.6561, 0.3038, 0.7498], ["N", "1a", 0.6797, 0.4326, 0.4048], ["N", "1a", 0.7803, 0.9704, 0.8998], ["N", "1a", 0.9236, 0.7709, 0.2882], ["N", "1a", 0.9785, 0.6667, 0.8292], ["H", "1a", 0.0221, 0.3664, 0.5613], ["H", "1a", 0.0626, 0.6302, 0.6451], ["H", "1a", 0.034, 0.5194, 0.4355], ["H", "1a", 0.1084, 0.5428, 0.2004], ["H", "1a", 0.1714, 0.1649, 0.5087], ["H", "1a", 0.1989, 0.1895, 0.099], ["H", "1a", 0.2181, 0.0502, 0.3322], ["H", "1a", 0.3534, 0.933, 0.0215], ["H", "1a", 0.3649, 0.0608, 0.6596], ["H", "1a", 0.383, 0.0773, 0.8834], ["H", "1a", 0.3961, 0.7116, 1.0085], ["H", "1a", 0.4602, 0.9097, 0.516], ["H", "1a", 0.5331, 0.6686, 0.6262], ["H", "1a", 0.63, 0.536, 0.1604], ["H", "1a", 0.6454, 0.1736, 0.0722], ["H", "1a", 0.7221, 0.3776, 0.4873], ["H", "1a", 0.6665, 0.9217, 0.9897], ["H", "1a", 0.6923, 0.0354, 0.2961], ["H", "1a", 0.7072, 0.1564, 0.4592], ["H", "1a", 0.7619, 0.5289, 0.3496], ["H", "1a", 0.7408, 0.0587, 0.8396], ["H", "1a", 0.8481, 0.0243, 0.6273], ["H", "1a", 0.8876, 0.7217, 1.0031], ["H", "1a", 0.9805, 0.8575, 0.508]], "relaxed_in": "r²SCAN+rVV10", "starting_structure": "a measured one from the Crystallography Open Database"}, "ground_state": {"method": "r²SCAN+rVV10", "program": "our DFT code", "energy_above_hull_meV_per_atom": 424, "magnetic_order": "none"}, "notes_on_the_results": {"notes": ["Charges from +2 to −2 were calculated, in a supercell of 144 atoms whose images lie 11.1 Å apart. There, at one mean-value k-point, away from Γ, VASP relaxed 13 defect structures with PBEsol, and then, with r²SCAN+rVV10, the best at each charge that the defect held. A relaxation stops, often at its first step in the second functional, once it is predicted to gain under 4 meV more in the first or 8 meV in the second, and that gain is counted. One that runs out of steps may have up to 50 meV left. The size correction (after Kumagai and Oba) uses a static permittivity of 4.6 to 5.1 by axis. Of the 20 sites that C has, only three were calculated.", "The band edges are HSE06's, by our DFT code, 3.6 eV apart. Aligned by the mean electrostatic potential, HSE06's valence-band top lies 0.54 eV below r²SCAN+rVV10's, and its conduction-band bottom 0.47 eV above r²SCAN+rVV10's, whose gap is 2.64 eV with the supercell's settings. Unless it is said below, a deep level stays put while those edges move, so its depth changes by that edge's shift.", "The defect's levels aren't settled, since at a charge of +2 a run didn't finish or didn't settle.", "The study goes on without counting those runs of the defect, so none of the numbers below is settled. That leaves no calculated state at a charge of +2, though one there may be stable. It may lie far lower, so any formation energy below may be far too high, and any charge beyond those that were calculated is a guess. The states that are counted give no level in the gap.", "At a charge of 0, one H atom nearby moves 2.1 Å, into the empty site, and then has 1 C at 1.11 Å, while 2 other H atoms move 1.1 Å, and 3 atoms have between them formed 1 C–H bond of 1.10 Å and 1 C–N bond of 1.47 Å.", "Formation energy, not settled: 0.49 eV with the Fermi level in mid-gap (0.49 eV at the valence-band top and 0.49 eV at the conduction-band bottom), with a chemical potential, counted from the element at 0 K, of 0.00 eV for C, in equilibrium with elemental C, solid C₃H₃O₃N₃ from the Materials Project, solid NH₄CH₂O₂N from the Materials Project and solid NH₄HCO₃ from the Materials Project. By these energies the crystal can't form from H₂, N₂ and O₂ at 1000 K and 1 bar (−0.71 eV for H, −1.03 eV for N and −1.10 eV for O), so, of the growths that its competing phases allow, the one that needs the least of those gases is taken, whether or not it is the best. These energies put the crystal 423 meV per atom above its competing phases of other formulas, so it is taken as level with them, which narrows the chemical potentials' range or fixes them.", "At a charge of +2 at least one starting structure didn't settle, or rearranged the whole cell, and is left out. It didn't settle on every site, so a lower one may have been missed.", "The remaining notes are on the crystal's structure and ground state.", "Its volume ends 6% smaller than in the measured structure from which it began. The calculation leaves out thermal and zero-point expansion."], "on_the_method": {"known_error": "This sort of defect wasn't checked systematically, but donors' levels deeper than 0.1 eV were 0.4 eV from measured ones on average, and anion vacancies' 0.6 eV; formation energies were 0.5 eV off for Schottky and Frenkel pairs, nearly all in halides, and a like calculation of neutral oxygen vacancies was 0.8 eV off."}}, "run_times": {"this_property": ["Our DFT code, r²SCAN single point, 2 runs (72 atoms): 21 s (16 k-points) and 65 s (60 k-points) on 16 vCPUs (AMD EPYC).", "Our DFT code, r²SCAN single point with band energies, 3 runs (72 atoms): from 23 s (36 k-points, bands at 4 k-points) to 73 s (16 k-points, bands at 65 k-points) on 16 vCPUs (AMD EPYC), summing to 2.2 min.", "Our DFT code, HSE06 single point (72 atoms, 12 k-points): 4.3 min on 32 vCPUs (Intel Xeon).", "Our DFT code, r²SCAN DFPT Γ-point phonons, permittivity and Born charges with their ground state (72 atoms, 36 k-points, further k-points of its own for the field's response): 73 min on 16 vCPUs (Intel Xeon).", "pydefect, finite-size charge corrections, 10 runs: 2 to 3 s each on 4 vCPUs, summing to 23 s.", "Its runs, timed or not, include those on the perfect crystal, and any on an element, but not those behind its hull of competing phases."]}}